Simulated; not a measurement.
{"property": "XPS core-level shifts at a defect", "host": "hafnon, HfSiO₄", "formula": "HfSiO4", "space_group": "I4_1/amd", "defect": "a vacancy of Hf next to an interstitial H", "symbol": "v_Hf–H_i(-1)", "charge": -1, "series": ["Core-level shifts of the host's atoms around an interstitial guest next to a vacancy of Hf in hafnon, HfSiO₄"], "method": "Every value is calculated by DFT, and not measured, in the plane-wave PAW program VASP 6.6.1. The cell has 180 sites, on a lattice from r²SCAN in our DFT code, with one mean-value k-point, a cutoff of 410 eV and the PAW files H, Hf_sv_GW, O and Si_GW. The start is the lowest state of this charge in an earlier search of many sites, shapes and spins, in r²SCAN and HSE06. Its relaxation is in the meta-GGA r²SCAN, as a closed shell. That state's bonds, charges and core levels are used to choose at most three atoms, within 5.5 Å of the defect. On that structure, r²SCAN, the screened hybrid HSE06 and the GGA PBEsol give each one's binding energy as the difference of two total energies (ΔSCF), without and with a whole core hole. Its electron leaves the cell, the valence electrons relax, and the atoms and the other core electrons are held. The hole has no spin, and there is no spin–orbit coupling. Such an energy holds a constant of the PAW file, so only its shift is given, from a reference in the same supercell. Our own code aligns each cell with the perfect one by its far atoms' core levels, and takes out the potential of a charged defect's images, as Kumagai and Oba's point charges (Phys. Rev. B 89, 195205) in the crystal's calculated static permittivity. Bader charges are from critic2, with the smooth valence density summed in the whole density's basins, so they can differ from all-electron ones. The warm-ups start from neutral atoms' density, which in a charged cell draws a harmless warning from VASP's mixer (BRMIX).", "definitions": "A positive shift is to a higher binding energy. It's that between two peaks of one sample, with one Fermi level, in the limit of few defects. A defect that moves the Fermi level also moves all the peaks together, which isn't counted. A charged defect's own potential is counted, with no screening by free carriers or by a nearby defect of the other sign. The initial-state part is from the Kohn–Sham core level in the ground state, and the screening part is the rest, which is negative where the electrons screen the hole better than at the reference. The final state is the one that an SCF with a closed shell reached, and there are no satellites, widths or intensities. Few atoms lie beside a dilute defect, so a shift doesn't show that its peak could be seen. A small v is a vacancy.", "lab_check": "This method missed its lab check, whose mark was a mean miss of 25%. On 36 shifts of a host's atom with one or two known bonds changed, r²SCAN's mean miss was 0.63 eV, or 56% of the measured shifts' mean size (59% in HSE06 and 52% in PBEsol). Of the 34 that were measured at 0.3 eV or more, it gave 33 the right sign and 1 almost no shift, but it gave the smaller shift of Si–H in silicon the wrong sign. All are lines of O, C, Si, Ge or As, so no metal's line was checked, and none was measured at a lone defect in a bulk crystal. They are of the same bond at a surface, at an interface or in a film, where its strain, screening and charge differ. Our shift was too large in 13 of the 14 where our defect was charged (mostly O–H), and too small in 15 of the 22 where it was neutral. On 6 shifts between two forms of a guest, mostly in heavily doped or implanted samples, r²SCAN's mean miss was 2.55 eV (89%), with every sign right. Most of that miss is from two shifts in SiO₂ between forms of opposite charge, which it made about 2.5 times too large.", "known_error": "In our tests in r²SCAN, a cell about twice as large moved 35 shifts at 16 charged defects by a mean 0.02 eV (1.5% of their mean size) and at most 0.08, and 12 shifts at 6 neutral ones by a mean 0.04 eV (6%) and at most 0.15, at a deep defect in silicon. A cutoff of 600 eV with harder PAW files for the light elements moved 20 shifts by a mean 0.01 eV (0.7%). Like atoms' core levels in the perfect cells differ by up to 0.04 eV, and mostly by under 0.01, so a shift of under 0.1 eV means little. Searching 61 defects again, with three times the random moves, found a lower state at 7 of their 183 stable charges (4%).", "notes": ["H has no core level.", "In our tests on a few gas molecules, this PAW file for Hf, with its frozen core, made Hf 4f shifts from the HfO₂ molecule's line about 0.3 eV (19%) larger than all-electron ΔSCF's in PySCF."], "lines": [{"line": "O 1s", "atom": "O2", "which": "an O that is bonded to H, and is on or near a site of its own, 1.0 Å from the nearest part of the defect", "neighbours_in_r²SCAN": "1 H at 0.98 Å, 1 Si at 1.64 Å and 1 Hf at 2.28 Å", "Bader_charge_in_r²SCAN_e": -1.49, "against": "the line of O in the perfect crystal", "shift_eV": {"r²SCAN": 1.28, "HSE06": 1.27, "PBEsol": 1.17}, "agreement_between_methods": "The three methods agree on the sign. They span 0.11 eV, or 9% of their mean size.", "parts_in_r²SCAN_eV": {"initial_state": 0.65, "screening": 0.63}, "alignment_and_images_included_in_r²SCAN_eV": -0.43, "reference_sites_in_r²SCAN": [{"neighbours": "1 Si at 1.62 Å and 2 Hf at 2.12 to 2.26 Å", "Bader_charge_e": -1.48}]}, {"line": "Hf 4f", "atom": "Hf18", "which": "the Hf whose bonds the defect changes most, or one of several such, which is on or near a site of its own, 3.6 Å from the nearest part of the defect", "neighbours_in_r²SCAN": "7 O at 1.97 to 2.22 Å", "Bader_charge_in_r²SCAN_e": 2.71, "against": "the line of Hf in the perfect crystal", "shift_eV": {"r²SCAN": -0.49, "HSE06": -0.49, "PBEsol": -0.47}, "agreement_between_methods": "The three methods agree on the sign. They span 0.02 eV, or 4% of their mean size.", "parts_in_r²SCAN_eV": {"initial_state": -0.55, "screening": 0.06}, "alignment_and_images_included_in_r²SCAN_eV": -0.42, "reference_sites_in_r²SCAN": [{"neighbours": "8 O at 2.12 to 2.26 Å", "Bader_charge_e": 2.74}]}, {"line": "O 1s", "atom": "O7", "which": "of the O at and around the defect, the one with the largest initial-state shift, which is on or near a site of its own, 2.3 Å from the nearest part of the defect", "neighbours_in_r²SCAN": "1 O at 1.49 Å, 1 Si at 1.71 Å and 1 Hf at 2.36 Å", "Bader_charge_in_r²SCAN_e": -0.85, "against": "the line of O in the perfect crystal", "note": "With the hole the lowest empty level lies only 0.16 eV in r²SCAN and 0.10 eV in PBEsol above the highest filled one, at this k-point, and the far atoms feel only part of the charge that they do of a hole in the perfect crystal (66% in PBEsol). So some charge may have fallen towards that hole, or another final state may lie close by, and this shift is less sure.", "shift_eV": {"r²SCAN": 2.03, "HSE06": 2.26, "PBEsol": 1.88}, "agreement_between_methods": "The three methods agree on the sign. They span 0.38 eV, or 18% of their mean size.", "parts_in_r²SCAN_eV": {"initial_state": 2.3, "screening": -0.27}, "alignment_and_images_included_in_r²SCAN_eV": -0.43, "reference_sites_in_r²SCAN": [{"neighbours": "1 Si at 1.62 Å and 2 Hf at 2.12 to 2.26 Å", "Bader_charge_e": -1.48}]}], "structure_in_r²SCAN": {"shape": "One H lies between the sites, with 1 O at 0.98 Å. An 8-fold site of Hf is empty, 1.40 Å from the H. Of the host's other atoms, these have drawn together: O–O from 2.83 to 1.49 Å.", "largest_force_eV_per_Å": 0.02, "triplet_above_the_closed_shell_at_this_structure_and_k_point_eV": 3.25, "nearest_and_most_shifted_atoms": {"columns": "atom, x, y and z (Å from the defect's middle), Bader charge (e), and initial-state shift (eV; Hf 4f, O 1s and Si 2p) from its own site in the perfect crystal, or for one of the defect's own atoms from its reference", "rows": ["H1 -0.222 -0.613 -0.252 +0.73 –", "O2 0.160 -1.511 -0.161 -1.49 +0.65", "O3 1.765 1.002 1.238 -0.79 +1.87", "O4 -1.065 0.506 -1.821 -1.47 -1.34", "O5 -1.904 0.577 0.636 -1.47 -1.60", "O6 0.206 2.799 -0.076 -1.43 -1.54", "O7 0.817 1.671 2.173 -0.85 +2.30", "Si8 0.207 -2.715 -1.281 +3.19 +0.02", "O9 1.559 0.587 -1.776 -1.45 -1.07", "O10 0.174 -0.836 2.392 -1.46 -1.09", "Si11 0.250 0.597 -2.704 +3.19 -0.82", "Hf12 0.209 -2.717 1.775 +2.73 -0.52", "Si13 0.305 0.451 3.264 +3.18 -0.11", "O14 -3.067 -1.492 -0.842 -1.49 -0.37", "O15 -0.998 -2.702 -2.358 -1.48 -0.11", "O16 -1.858 -2.709 1.340 -1.48 -0.26", "Si17 -3.060 0.597 1.729 +3.18 -0.85", "Hf18 3.489 0.622 -1.373 +2.71 -0.55"]}, "primitive_cell_Å": ["3.2906 3.2906 2.9854", "-3.2906 -3.2906 2.9854", "3.2906 -3.2906 -2.9854"], "supercell_matrix": [[3, 1, 1], [-1, 0, 2], [-2, -3, -2]], "nearest_image_Å": 13.7}, "run_times": ["r²SCAN relaxation in VASP, with core levels and a triplet's single point (180 atoms): 1,522 s on 16 vCPUs (AMD EPYC).", "r²SCAN relaxation of the perfect cell in VASP, with core levels (180 atoms): 632 s on 16 vCPUs (AMD EPYC).", "r²SCAN single point in VASP, and its Bader charges in critic2, 2 runs (180 atoms): 389 to 405 s each on 16 vCPUs (AMD EPYC, Intel Xeon).", "r²SCAN single points without a core hole and with each, in VASP, from a semilocal warm-up, 3 runs (180 atoms): 908 to 1,391 s each on 16 vCPUs (AMD EPYC).", "HSE06 single point without a core hole, in VASP, from a semilocal warm-up, 2 runs (180 atoms): 2,858 to 4,609 s each on 16 vCPUs (AMD EPYC).", "HSE06 single point with a core hole, in VASP, from a semilocal warm-up, 5 runs (180 atoms): 1,740 to 2,744 s each on 16 vCPUs (AMD EPYC, Intel Xeon).", "PBEsol single points without a core hole and with each, in VASP, from a semilocal warm-up, 3 runs (180 atoms): 298 to 1,501 s each on 16 vCPUs (AMD EPYC).", "PBEsol single point without a core hole, in VASP, from a semilocal warm-up (180 atoms): 259 s on 16 vCPUs (AMD EPYC)."]}